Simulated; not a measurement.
{"material": "amorphous Si₇₅Zr₂₅ oxynitride with 56% N", "family": "silicate glasses and oxynitrides", "design": {"base": "Si", "second": "Zr", "second_percent": 25, "third": null, "third_percent": 0, "fourth": null, "fourth_percent": 0, "nitrogen": 56}, "nominal_atomic_percent": {"N": 34.15, "O": 26.83, "Si": 29.27, "Zr": 9.76}, "method": "One cell of this glass, which learned potentials quenched from the melt and DFT then relaxed. One cell's values scatter about the glass's. Springs kept the hot anions from pairing. So fast a quench leaves more disorder than a real glass has, and the composition may really crystallise or unmix. VASP then calculated the cells in r²SCAN+rVV10 at one k-point, without spin. A cell counts as relaxed if no force is over 0.15 eV/Å. A learned potential proposes how the ions follow a strain or a field, and directions in which it slides are pinned. That can leave one cell's modulus a fifth too high. The moduli are Voigt's averages, an upper bound. Neighbours are counted within 1.32 times the cation's usual distance to its three nearest anions, and their means are over the cations. The mean bond length averages each kind of bond's median. The formation energy is from the elements' crystals and molecules, whose runs had their own cutoff and k-meshes, with no correction. The electrons' responses are plain r²SCAN's. The spectrum is of independent electrons on a finer mesh, with the empty bands raised by HSE06's shift. Tauc's line is fitted where α is 30,000 to 200,000 per cm, and no gap is given where it ends well below the cells' lowest transitions. The index is at 633 nm, from ε∞ in a finite field, with that spectrum's dispersion.", "check_against_measurements": {"summary": "Against measurements on dense films and bulk glasses of oxides and oxynitrides, this method's mean error, and its root-mean-square error in a change, were: density 1% low and 5% (45 cases); Young's modulus 18% low and 21% (29 cases); index 1% high and 3% (34 cases); dielectric constant κ 3% low and 37% (76 cases); Tauc gap 13% low and 23% (31 cases, and 1 with no value). Over amorphous materials of all sorts, they were 1% high and 2% for 50 bond lengths, and 1% high and 13% for 53 coordination numbers. No formation energy or thermal conductivity was compared.", "properties": {"density": {"bar": "met", "least_change_taken_as_resolved": "12%"}, "Young's modulus": {"bar": "missed, with an error in a change of 21% (23% among films), against a bar of 11% and 64% for predicting no change", "least_change_taken_as_resolved": "26%"}, "refractive index": {"bar": "missed, with an error in a change of 4.1% among films, against a bar of 3.5% and 19% for predicting no change", "least_change_taken_as_resolved": "7%"}, "dielectric constant κ": {"bar": "missed, with an error in a change of 37% (45% among films), against a bar of 15% and 90% for predicting no change", "least_change_taken_as_resolved": "45%"}, "Tauc gap": {"bar": "missed, with an error in a change of 23%, against a bar of 9% and 39% for predicting no change", "least_change_taken_as_resolved": "26%"}, "mean bond length": {"bar": "missed, with an error in a change of 2.7% among films, against a bar of 2% and 22% for predicting no change", "least_change_taken_as_resolved": "4%"}, "mean coordination number": {"bar": "missed, with an error in a change of 13% (15% among films), against a bar of 10% and 69% for predicting no change", "least_change_taken_as_resolved": "17%"}}}, "atoms_in_the_cell": {"N": 34, "O": 27, "Si": 29, "Zr": 10}, "density_g_per_cm3": 3.43, "youngs_modulus_gpa": 145.89, "mean_coordination": 4.436, "mean_bond_length_angstrom": 1.831, "formation_energy_ev_per_atom": -2.011, "static_dielectric_constant": 9.925, "refractive_index": 1.975, "tauc_gap_ev": 4.009, "bulk_modulus_gpa": 106.857, "shear_modulus_gpa": 57.326, "electronic_dielectric_constant": 3.763, "hse06_gap_between_levels_at_gamma_ev": 4.027, "failures": [], "structure_from_the_learned_potential": {"cubic_cell_side_angstrom": 10.856, "positions_angstrom": {"N": [[0.157, 0.365, 3.803], [5.74, 0.892, 4.349], [5.252, 8.751, 3.515], [3.074, 4.047, 8.659], [4.772, 1.79, 7.002], [2.05, 1.776, 2.115], [9.763, 5.522, 7.23], [8.541, 0.347, 0.52], [3.258, 6.354, 7.061], [1.026, 10.179, 8.805], [3.767, 2.433, 10.562], [6.367, 9.83, 1.649], [6.919, 10.761, 6.662], [1.915, 6.802, 1.496], [8.653, 8.715, 0.037], [3.088, 2.358, 4.729], [4.18, 5.031, 0.962], [7.616, 4.352, 8.748], [2.972, 8.222, 9.848], [3.321, 0.154, 8.839], [1.359, 1.917, 9.711], [7.327, 5.069, 2.911], [7.127, 6.42, 0.038], [3.2, 9.657, 1.337], [4.623, 2.627, 2.244], [8.658, 1.309, 5.203], [7.946, 9.837, 4.1], [5.551, 6.254, 8.708], [9.893, 2.113, 2.471], [6.062, 3.792, 10.491], [1.586, 4.24, 6.361], [5.738, 6.934, 5.798], [9.664, 6.526, 1.498], [6.264, 9.815, 9.816]], "O": [[7.025, 1.726, 8.894], [1.132, 5.868, 8.599], [0.945, 6.927, 5.708], [8.587, 2.903, 0.135], [0.179, 2.815, 4.912], [9.533, 6.039, 4.125], [4.489, 8.959, 7.991], [1.725, 4.319, 0.235], [1.568, 1.476, 6.917], [0.545, 0.226, 0.946], [10.442, 7.999, 8.211], [3.218, 7.884, 4.851], [4.861, 6.098, 3.594], [9.324, 2.8, 7.644], [9.453, 10.42, 8.497], [9.601, 6.265, 9.797], [10.424, 9.746, 6.233], [0.624, 8.538, 0.517], [2.12, 8.817, 7.088], [5.242, 4.564, 6.732], [7.949, 4.304, 5.942], [5.64, 3.232, 4.514], [4.847, 7.733, 1.021], [2.404, 4.342, 2.824], [7.584, 7.56, 2.775], [0.066, 8.27, 3.095], [7.255, 2.062, 2.296]], "Si": [[4.747, 9.162, 1.892], [4.708, 3.428, 0.68], [7.48, 3.006, 9.832], [8.659, 4.261, 7.4], [1.675, 2.667, 5.792], [2.338, 3.271, 9.983], [8.604, 6.196, 2.828], [4.702, 1.979, 5.354], [8.597, 1.817, 1.379], [2.387, 7.509, 6.174], [6.612, 5.376, 9.677], [0.507, 1.139, 2.297], [2.359, 8.283, 0.562], [9.961, 1.715, 4.204], [7.243, 0.256, 5.027], [4.952, 6.173, 7.104], [2.523, 5.189, 1.387], [1.789, 0.887, 8.451], [7.386, 9.923, 0.261], [0.277, 7.4, 1.745], [6.903, 9.03, 3.086], [8.741, 7.023, 0.089], [2.247, 5.106, 7.659], [2.784, 9.341, 8.547], [3.013, 2.809, 3.025], [10.7, 9.51, 7.78], [10.477, 6.407, 8.466], [4.746, 7.481, 4.51], [5.946, 2.152, 3.189]], "Zr": [[5.823, 6.004, 1.764], [5.127, 8.03, 9.773], [5.458, 10.778, 8.15], [10.145, 10.102, 10.523], [10.786, 5.26, 5.488], [6.482, 5.081, 4.857], [2.647, 0.732, 0.354], [10.054, 9.544, 4.311], [4.946, 3.285, 8.306], [8.526, 0.989, 7.358]]}}, "structure_relaxed_by_dft": {"cubic_cell_side_angstrom": 10.845, "positions_angstrom": {"N": [[0.109, 0.317, 3.81], [5.725, 0.878, 4.329], [5.254, 8.728, 3.519], [3.058, 4.035, 8.63], [4.807, 1.779, 6.997], [2.066, 1.745, 2.144], [9.758, 5.507, 7.22], [8.532, 0.34, 0.567], [3.242, 6.349, 7.038], [1.027, 10.158, 8.798], [3.767, 2.425, 10.543], [6.335, 9.856, 1.666], [6.962, 10.731, 6.65], [1.929, 6.791, 1.497], [8.628, 8.708, 0.116], [3.092, 2.375, 4.737], [4.195, 5.03, 0.933], [7.636, 4.316, 8.727], [2.972, 8.212, 9.83], [3.33, 0.135, 8.803], [1.356, 1.904, 9.707], [7.332, 5.071, 2.909], [7.125, 6.404, 0.022], [3.19, 9.65, 1.329], [4.63, 2.645, 2.244], [8.583, 1.374, 5.152], [7.968, 9.809, 4.107], [5.547, 6.211, 8.697], [9.904, 2.103, 2.465], [6.073, 3.758, 10.46], [1.555, 4.255, 6.343], [5.731, 6.915, 5.8], [9.656, 6.505, 1.512], [6.262, 9.783, 9.818]], "O": [[7.041, 1.679, 8.872], [1.131, 5.905, 8.584], [0.905, 6.947, 5.689], [8.606, 2.889, 0.113], [0.186, 2.786, 4.893], [9.464, 6.171, 4.184], [4.514, 8.919, 7.982], [1.732, 4.314, 0.23], [1.56, 1.478, 6.91], [0.565, 0.218, 0.967], [10.403, 8.003, 8.039], [3.205, 7.854, 4.816], [4.857, 6.074, 3.586], [9.347, 2.76, 7.604], [9.385, 10.392, 8.64], [9.612, 6.343, 9.777], [10.224, 10.065, 6.346], [0.623, 8.508, 0.504], [2.138, 8.838, 7.04], [5.22, 4.54, 6.727], [7.975, 4.286, 5.917], [5.647, 3.22, 4.515], [4.838, 7.732, 1.015], [2.408, 4.337, 2.81], [7.549, 7.562, 2.721], [0.079, 8.281, 3.079], [7.256, 2.092, 2.286]], "Si": [[4.734, 9.155, 1.902], [4.714, 3.419, 0.667], [7.492, 2.962, 9.8], [8.678, 4.226, 7.383], [1.671, 2.673, 5.785], [2.332, 3.265, 9.961], [8.585, 6.222, 2.841], [4.702, 1.961, 5.351], [8.604, 1.83, 1.381], [2.372, 7.504, 6.148], [6.63, 5.344, 9.656], [0.52, 1.114, 2.328], [2.367, 8.267, 0.556], [9.924, 1.702, 4.195], [7.232, 0.264, 5.006], [4.936, 6.154, 7.099], [2.541, 5.181, 1.375], [1.799, 0.882, 8.441], [7.365, 9.924, 0.283], [0.285, 7.378, 1.746], [6.896, 9.037, 3.081], [8.726, 7.021, 0.107], [2.228, 5.109, 7.648], [2.781, 9.324, 8.523], [3.019, 2.809, 3.03], [10.618, 9.561, 7.826], [10.462, 6.432, 8.428], [4.744, 7.455, 4.508], [5.944, 2.145, 3.18]], "Zr": [[5.828, 6.006, 1.772], [5.124, 7.998, 9.752], [5.485, 10.747, 8.133], [10.126, 10.081, 10.585], [10.748, 5.248, 5.462], [6.482, 5.061, 4.863], [2.637, 0.726, 0.357], [10.058, 9.479, 4.381], [4.938, 3.268, 8.306], [8.607, 0.921, 7.298]]}}, "run_times": ["melt and quench on the learned potential PET-MAD-S 1.6 (with VASP's single points, to correct its pressure), 6 runs (97 to 100 atoms): 6,926 to 7,332 s each on 4 vCPUs (AMD EPYC).", "r²SCAN+rVV10 relaxation in VASP, 6 runs (97 to 100 atoms): 286 to 641 s each on 16 vCPUs (AMD EPYC, Intel Xeon).", "r²SCAN response to a field in VASP, 4 runs (100 atoms): 1,578 to 2,002 s each on 16 vCPUs (AMD EPYC).", "r²SCAN+rVV10 force constants in VASP, 4 runs (100 atoms): 482 to 658 s each on 16 vCPUs (AMD EPYC).", "r²SCAN+rVV10 elastic constants in VASP, 6 runs (97 to 100 atoms): 551 to 1,162 s each on 16 vCPUs (AMD EPYC, Intel Xeon).", "HSE06 levels in VASP, 4 runs (100 atoms): 131 to 230 s each on 16 vCPUs (AMD EPYC, Intel Xeon).", "r²SCAN optical spectrum in VASP, 4 runs (100 atoms): 516 to 805 s each on 16 vCPUs (AMD EPYC, Intel Xeon)."]}